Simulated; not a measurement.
{"formula": "TlS", "space_group": "R-3m", "property": "relaxed structure and formation energy", "method": {"name": "r²SCAN+rVV10", "program": "our DFT code", "known_error": "On compounds with a large volume per atom in our tests, it missed measured formation enthalpies by 0.06 eV per atom and volumes by 1.7% on average. Its competing phases and elements may have used one too. Put on one zero, their energies agreed within 0.13 meV per atom in nine of ten, but about one magnetic run in fifty ended in another state."}, "notes": ["A learned potential took the relaxation's first steps, and DFT finished it. No distortion of lower symmetry was looked for, except any that an order of spins or orbitals brings, so the crystal may be unstable against one.", "The values with spin–orbit coupling rest on a further run, with no atom moved. All the others leave it out. In our tests on six compounds, our DFT code and VASP differed by 0.01 eV per atom on average in the coupling's effect on the formation energy.", "The hull is built from a list of measured and predicted phases of these elements, in the same method. Most of those were relaxed by a learned potential and then loosely by DFT, which in a few left the potential's cell as it was.", "Without spin–orbit coupling, which lowers free atoms of Tl, Pb, Bi and Po, the cohesive energy is too high.", "The states at the Fermi level are averaged over about 0.1 eV.", "A label such as Tl1 counts that element's sites, in the structure's order.", "The formation energy is relative to hcp Tl and orthorhombic S₈."], "structure": {"cell": {"a": 3.974, "c": 21.677}, "sites": [["Tl", "3a", 0, 0, 0], ["Tl", "3b", 0, 0, 0.5], ["S", "6c", 0, 0, 0.2359]], "relaxed_in": "r²SCAN+rVV10", "before_relaxation": {"source": "a calculated one from the Materials Project", "space_group": "R-3m", "cell": {"a": 4.003, "c": 21.911}, "sites": [["Tl", "3a", 0, 0, 0], ["Tl", "3b", 0, 0, 0.5], ["S", "6c", 0, 0, 0.2351]]}}, "values": {"formation_energy_eV_per_atom": -0.325, "energy_above_hull_meV_per_atom": 3, "cohesive_energy_eV_per_atom": 3.04, "band_gap_eV": 0.0, "states_at_fermi_level_per_eV_per_atom": 0.07, "unenhanced_sommerfeld_coefficient_mJ_per_K2_per_mol_of_atoms": 0.15, "density_g_per_cm3": 7.94, "volume_Å3_per_atom": 24.71, "magnetic_order": "none", "formation_energy_with_spin_orbit_eV_per_atom": -0.274, "band_gap_with_spin_orbit_eV": 0.0, "states_at_fermi_level_with_spin_orbit_per_eV_per_atom": 0.07, "dimensions_of_bonding": 3, "is_polar": false, "nearest_neighbours_Å": {"Tl–S": 2.74}, "neighbours": {"Tl1": "6 S at 3.12 Å [TlS₆ octahedron, angles 79 to 101°]", "Tl2": "6 S at 2.74 Å [TlS₆ octahedron]", "S": "6 Tl (3 at 2.74 and 3 at 3.12 Å)"}, "shortest_distances_of_other_pairs_Å": {"Tl–Tl": 3.97}, "lowest_mixture_of_other_formulas": [{"formula": "Tl4S3", "space_group": "P2_1/c", "share_of_atoms": 0.75, "formation_energy_eV_per_atom": -0.371, "structure_is_from": "the Materials Project"}, {"formula": "Tl2S5", "space_group": "P2_12_12_1", "share_of_atoms": 0.25, "formation_energy_eV_per_atom": -0.2, "structure_is_from": "the Materials Project"}], "energy_above_that_mixture_meV_per_atom": 3}, "measured": ["Measured on TlS (tetragonal, I4/mcm): density 7.62 g/cm³.", "Measured on TlS (I4/mcm): formation enthalpy -52.72 kJ/mol (298 K).", "Measured: optical gap 1.0 eV (TlS II, α-NaFeO2 type, 298 K, high-pressure phase retained at ambient pressure, uncertainty 0.1 eV, optical absorption).", "Measured on TlS (I4/mcm): volume 25.76 Å³/atom (diffraction)."], "notes_on_the_results": {"notes": ["Through its 6 S, each Tl shares edges with 12 Tl, and corners with 6 Tl (Tl–S–Tl 171°).", "Another structure of this formula, a measured one (COD 1538054) in space group I4/mcm, lies 4 meV per atom below the crystal, which counts as a tie, and its volume is about 4% larger.", "The relaxed crystal is itself among the listed phases, one from the Materials Project, and the Materials Project or the COD lists a sample in its space group.", "No moments survive from a start with parallel spins.", "It has no gap, as the valence and conduction bands overlap, by at least 0.25 eV.", "With spin–orbit coupling it has no gap, as the valence and conduction bands overlap by at least 0.27 eV. Without it there is none, as they overlap by at least 0.25 eV. The two overlaps come from different k-points, so a change in them needn't all be the coupling's."]}, "run_times": {"relaxation_and_ground_state": ["Our DFT code, r²SCAN+rVV10 single point, 3 runs (4 atoms): from 4 s (196 k-points, light settings) to 6 s (108 k-points, spin-polarised) on 4 vCPUs (AMD EPYC), summing to 15 s.", "Our DFT code, r²SCAN+rVV10 relaxation, 2 runs (4 atoms): 8 s (196 k-points, 6 steps) and 9 s (400 k-points, 5 steps) on 4 vCPUs (AMD EPYC).", "Our DFT code, r²SCAN+rVV10 relaxation (4 atoms, 2,646 k-points, 4 steps): 11 s on 16 vCPUs (AMD EPYC).", "Our DFT code, r²SCAN+rVV10 single point with band energies, 2 runs (4 atoms, 500 k-points): 6 s (bands at 31 k-points) and 10 s (bands at 276 k-points) on 4 vCPUs.", "Our DFT code, r²SCAN+rVV10 single point with band energies (4 atoms, 500 k-points, bands at 837 k-points): 9 s on 16 vCPUs (AMD EPYC).", "Our DFT code, r²SCAN+rVV10 single point with density of states (4 atoms, 1,728 k-points): 7 s on 16 vCPUs (AMD EPYC).", "Our DFT code, r²SCAN+rVV10+SOC single point with density of states (4 atoms, 1,728 k-points): 13 s on 16 vCPUs (AMD EPYC).", "Our DFT code, r²SCAN+rVV10+SOC single point with band energies (4 atoms, 1,728 k-points, bands at 10 k-points): 9 s on 16 vCPUs (AMD EPYC).", "Together these used 16 vCPU-minutes."]}}